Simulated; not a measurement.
{"formula": "Eu", "space_group": "P6_3/mmc", "property": "Mössbauer parameters", "of": {"nucleus": "151Eu"}, "method": {"name": "r²SCAN", "program": "dft", "known_error": "In our tests its isomer shifts missed 26 measured ones by 1.3 mm/s on average, of a range of 14."}, "notes": ["The parameters are for atoms at rest. Velocities are for the γ ray of 21.54 keV. The coupling is eQVzz, for the ground level's tabulated quadrupole moment Q of +903 mb (Stone, IAEA, INDC(NDS)-0833, 2021).", "The isomer shift is against EuF₃, from the density at the nucleus by a straight line that is fitted to the measured shifts of 26 sites. It spreads the shifts of Eu(II) about half as widely again as they are measured. For Eu(III) it has held only in oxides and a fluoride. Beside Cl and Br, r²SCAN left that ion partly divalent, and its shift 4 mm/s too low. We haven't compared this nucleus's calculated couplings with measured ones.", "Spin–orbit coupling is left out, which can move the gradients at and beside Eu. In our tests it moved some heavy elements' by next to nothing, and Bi's in Bi₂Se₃ by over half.", "The gradients are those of the magnetic state, whose order, uneven filling of the orbitals or slight distortion can give a site a gradient or an asymmetry that the structure's symmetry forbids.", "In a metal, Eu that is really trivalent or of intermediate valence can come out too nearly divalent, with a shift that is several mm/s too low.", "The remaining notes are on the crystal's structure and ground state.", "r²SCAN puts Eu's filled 4f levels too high, which narrows the gap of a compound of divalent Eu or closes it, and its volume can be 5% too small.", "r²SCAN can choose the wrong magnetic order in a metal."], "caution": "The crystal's structure or ground state is in some doubt; see the notes after the results.", "structure": {"cell": {"a": 3.942, "c": 6.344}, "sites": [["Eu", "2c", "1/3", "2/3", 0.25]], "relaxed_in": "r²SCAN", "starting_structure": "a calculated one from the Materials Project"}, "values": {"sites": {"Eu": {"isomer_shift_mm_per_s": -6.0, "quadrupole_coupling_mm_per_s": 2.36, "Vzz_1e21_V_per_m2": 1.88, "asymmetry": 0, "Vzz_axis": "along c"}}}, "ground_state": {"method": "r²SCAN", "program": "dft", "energy_above_hull_meV_per_atom": 7, "magnetic_order": "antiferromagnetic"}, "notes_on_the_results": {"notes": ["No hyperfine field is given, since in our tests at Eu and Gd its contact part was 3 to 8 times the whole measured field.", "The remaining notes are on the crystal's structure and ground state.", "In its magnetic order, a distortion shifts atoms by up to 0.08 Å, which is averaged out in the structure that is given.", "r²SCAN puts another form of this element lower, and its energy above the hull is measured from that."]}, "run_times": {"this_property": ["r²SCAN single point with electric field gradients, 2 runs (4 atoms, spin-polarised): 40 s (3,024 k-points) and 70 s (7,056 k-points) on 16 vCPUs (AMD EPYC)."]}}